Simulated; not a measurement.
{"material": "amorphous Ga₀.₇Zr₀.₃O₁.₆₅ on Ge", "family": "amorphous insulators on silicon, germanium and other cubic channels", "design": {"channel": "Ge", "host": "Ga", "guest": "Zr", "share": 0.3, "nitrogen": 0}, "what": "one periodic stack of amorphous Ga₀.₇Zr₀.₃O₁.₆₅ and Ge(001), with two interfaces", "formula": "Ga38Zr16Ge88O105", "method": "A stack is periodic, with two abrupt interfaces on Ge(001), and has no native oxide, interlayer, hydrogen or fixed charge. The insulator has just enough extra anions to take the electrons of the faces' cut bonds. The insulator was melted and quenched between the faces by the learned potential PET-MAD, with every mass set to 25 u, under restraints that keep the channel whole, its back bonds free of anions, the anions apart and the film unpolarised. Then r²SCAN relaxed it for up to about eight steps at one k-point, with the channel's inner planes held, and lined up the two sides by the potentials at their atoms. The insulator's edges are medians over 6 cells of the glass alone, which PET-MAD quenched and r²SCAN relaxed. They are from PBE0 with 1/ε∞ of exact exchange, in one snapshot of PET-MAD's zero-point and 300 K vibrations. The channel's edges are HSE06's at r²SCAN's lattice, with the valence edge raised as spin–orbit coupling raises r²SCAN's. The code is our DFT code, but for the channel's lattice and spin–orbit shift and the glass's ε∞, which are VASP's.", "check_against_measurements": {"summary": "This method failed its check, against internal photoemission from one group on 12 channels and photoemission from seven groups on silicon. Between channels, a change in the insulator's conduction edge over the channel's valence edge was 0.68 eV off (root mean square), where 0.5 was allowed and predicting no change gives 0.70. A change of insulator was 0.69 eV off for electrons, against 0.64, and 0.87 for holes, against 0.92. Without silica, both were about twice as far off as predicting no change. Against internal photoemission, the conduction edges of insulators other than silica lay 0.5 eV too low on silicon, on average, and 0.5 eV too high on germanium. Barriers for holes were 0.7 eV too high on average, and Al₂O₃'s and HfO₂'s on silicon 0.9 to 2.3 eV too high. Nine of the alloy channels weren't compared, SiGe among them. The channel's gap, which the barrier for electrons subtracts, is unchecked, as are the density, the permittivity and the bonds.", "properties": {}}, "caveats": ["The potential feels no long-range field, and it sets where the ions near the interface end up, and so the interface's dipole. Melting eight pairs again in r²SCAN moved their mean barriers by up to 0.7 eV, and the standard errors leave that out.", "A stack has a gap if r²SCAN gives it over 0.3 eV at its one k-point. The others are averaged in, and the mean is unsound if they are the majority.", "By our own rule, a cell is partly crystallised if its cations' strongest Bragg peak is over half a perfect crystal's. Glassy ones have 0.15 to 0.4 of it, and some lie between.", "The hybrid's gaps of these glasses can miss those of real films by about 2 eV either way. Silica's is 9.9 eV against a measured 8.9 (Afanas'ev and Stesmans, 2000)."], "this_stack": {"electron_barrier_ev": 0.844, "hole_barrier_ev": 3.839, "r2scan_gap_at_one_k_point_ev": 0.904}, "mean_of_all_stacks": {"electron_barrier_ev": 1.096, "hole_barrier_ev": 3.588, "percent_with_a_gap": 100.0}, "partly_crystallised": false, "strongest_bragg_peak_of_the_cations": 0.201, "mean_atom_of_the_channel_faces": {"bonds_to_insulator_anions": 2.062, "bonds_to_insulator_cations": 0.0, "bonds_along_the_face": 0.0, "share_with_under_four_bonds": 0.0}, "largest_force_left_ev_angstrom": 0.187, "quench_ps": 13.8, "structure_from_learned_potential": {"lattice_angstrom": [[11.361, 0.0, 0.0], [0.0, 11.361, 0.0], [0.0, 0.0, 32.87]], "sites_fractional": [["Ge", 0.9863, 0.9726, 0.4281], ["Ge", 0.2862, 0.2827, 0.4376], ["Ge", 0.0409, 0.5114, 0.4348], ["Ge", 0.2324, 0.7381, 0.4335], ["Ge", 0.5431, 0.0192, 0.4358], ["Ge", 0.744, 0.2392, 0.4317], ["Ge", 0.5089, 0.485, 0.4368], ["Ge", 0.7706, 0.774, 0.4278], ["Ge", 0.1436, 0.3758, 0.3894], ["Ge", 0.3821, 0.1233, 0.3963], ["Ge", 0.1265, 0.8673, 0.3861], ["Ge", 0.3884, 0.6298, 0.3948], ["Ge", 0.631, 0.3744, 0.3886], ["Ge", 0.8828, 0.1265, 0.3893], ["Ge", 0.6351, 0.8851, 0.3856], ["Ge", 0.8836, 0.6174, 0.3931], ["Ge", 0.0071, 0.2546, 0.3476], ["Ge", 0.2542, 0.0036, 0.3486], ["Ge", 0.9976, 0.7442, 0.3456], ["Ge", 0.261, 0.5083, 0.3472], ["Ge", 0.4991, 0.2479, 0.3478], ["Ge", 0.7579, 0.009, 0.3441], ["Ge", 0.5031, 0.7542, 0.3476], ["Ge", 0.7539, 0.5024, 0.3473], ["Ge", 0.125, 0.125, 0.3024], ["Ge", 0.375, 0.375, 0.3024], ["Ge", 0.125, 0.625, 0.3024], ["Ge", 0.375, 0.875, 0.3024], ["Ge", 0.625, 0.125, 0.3024], ["Ge", 0.875, 0.375, 0.3024], ["Ge", 0.625, 0.625, 0.3024], ["Ge", 0.875, 0.875, 0.3024], ["Ge", 0.0, 0.0, 0.2592], ["Ge", 0.25, 0.25, 0.2592], ["Ge", 0.0, 0.5, 0.2592], ["Ge", 0.25, 0.75, 0.2592], ["Ge", 0.5, 0.0, 0.2592], ["Ge", 0.75, 0.25, 0.2592], ["Ge", 0.5, 0.5, 0.2592], ["Ge", 0.75, 0.75, 0.2592], ["Ge", 0.125, 0.375, 0.216], ["Ge", 0.375, 0.125, 0.216], ["Ge", 0.125, 0.875, 0.216], ["Ge", 0.375, 0.625, 0.216], ["Ge", 0.625, 0.375, 0.216], ["Ge", 0.875, 0.125, 0.216], ["Ge", 0.625, 0.875, 0.216], ["Ge", 0.875, 0.625, 0.216], ["Ge", 0.0, 0.25, 0.1728], ["Ge", 0.25, 0.0, 0.1728], ["Ge", 0.0, 0.75, 0.1728], ["Ge", 0.25, 0.5, 0.1728], ["Ge", 0.5, 0.25, 0.1728], ["Ge", 0.75, 0.0, 0.1728], ["Ge", 0.5, 0.75, 0.1728], ["Ge", 0.75, 0.5, 0.1728], ["Ge", 0.125, 0.125, 0.1296], ["Ge", 0.375, 0.375, 0.1296], ["Ge", 0.125, 0.625, 0.1296], ["Ge", 0.375, 0.875, 0.1296], ["Ge", 0.625, 0.125, 0.1296], ["Ge", 0.875, 0.375, 0.1296], ["Ge", 0.625, 0.625, 0.1296], ["Ge", 0.875, 0.875, 0.1296], ["Ge", 0.0065, 0.9926, 0.0831], ["Ge", 0.2571, 0.2423, 0.0835], ["Ge", 0.0053, 0.4964, 0.0882], ["Ge", 0.2471, 0.7547, 0.0849], ["Ge", 0.5007, 0.9992, 0.0822], ["Ge", 0.7556, 0.2434, 0.0895], ["Ge", 0.4961, 0.5033, 0.0871], ["Ge", 0.7519, 0.7543, 0.0853], ["Ge", 0.1247, 0.3702, 0.0439], ["Ge", 0.3708, 0.1146, 0.0337], ["Ge", 0.1347, 0.877, 0.0342], ["Ge", 0.3778, 0.6332, 0.0432], ["Ge", 0.6266, 0.3699, 0.0522], ["Ge", 0.8779, 0.1245, 0.0439], ["Ge", 0.6301, 0.8717, 0.0374], ["Ge", 0.8897, 0.632, 0.048], ["Ge", 0.9676, 0.2784, 0.0018], ["Ge", 0.2035, 0.0366, 0.9793], ["Ge", 0.0225, 0.7162, 0.9958], ["Ge", 0.2351, 0.5151, 0.0048], ["Ge", 0.5289, 0.2468, 0.0023], ["Ge", 0.7362, 0.0318, 0.9968], ["Ge", 0.4899, 0.7582, 0.9942], ["Ge", 0.7658, 0.4896, 0.0162], ["O", 0.6661, 0.6799, 0.7228], ["Ga", 0.2135, 0.3031, 0.935], ["O", 0.4584, 0.4995, 0.6753], ["Ga", 0.2954, 0.5558, 0.769], ["Ga", 0.52, 0.6777, 0.8952], ["O", 0.7061, 0.4061, 0.6415], ["O", 0.1314, 0.6301, 0.4524], ["O", 0.701, 0.5481, 0.9724], ["Ga", 0.6997, 0.9159, 0.7304], ["O", 0.2876, 0.4265, 0.7312], ["Ga", 0.3188, 0.924, 0.7357], ["O", 0.641, 0.1516, 0.9786], ["Zr", 0.8487, 0.2465, 0.5322], ["Ga", 0.6875, 0.9664, 0.6282], ["Ga", 0.9356, 0.32, 0.8942], ["O", 0.4641, 0.535, 0.7627], ["O", 0.8638, 0.2615, 0.6942], ["O", 0.9909, 0.8959, 0.8176], ["O", 0.9686, 0.2373, 0.9487], ["O", 0.1462, 0.4791, 0.5505], ["Ga", 0.471, 0.4067, 0.7224], ["Ga", 0.8936, 0.7555, 0.5407], ["O", 0.5278, 0.7287, 0.5342], ["Zr", 0.4384, 0.7542, 0.5867], ["O", 0.8734, 0.476, 0.9059], ["O", 0.9161, 0.7142, 0.8627], ["O", 0.3435, 0.3078, 0.8985], ["Zr", 0.2127, 0.8707, 0.5319], ["Ga", 0.6427, 0.267, 0.6138], ["O", 0.8601, 0.3867, 0.9919], ["Zr", 0.0004, 0.9344, 0.7561], ["Ga", 0.9093, 0.7814, 0.6329], ["O", 0.932, 0.6731, 0.5888], ["O", 0.8746, 0.8762, 0.4496], ["O", 0.2398, 0.1234, 0.8509], ["O", 0.6882, 0.0908, 0.8443], ["O", 0.5856, 0.5114, 0.4827], ["Zr", 0.839, 0.5157, 0.6119], ["Ga", 0.2393, 0.5244, 0.5946], ["Zr", 0.0634, 0.7257, 0.8251], ["Ga", 0.1158, 0.4508, 0.8546], ["O", 0.2685, 0.8139, 0.4785], ["O", 0.1278, 0.0188, 0.5547], ["Ga", 0.762, 0.7216, 0.8478], ["O", 0.05, 0.3677, 0.7455], ["Ga", 0.2942, 0.524, 0.6784], ["O", 0.2383, 0.6597, 0.8083], ["O", 0.5043, 0.6927, 0.8325], ["Zr", 0.6724, 0.6088, 0.5224], ["O", 0.0655, 0.023, 0.4701], ["O", 0.7391, 0.8823, 0.8504], ["O", 0.3922, 0.3911, 0.4519], ["Ga", 0.4217, 0.9399, 0.925], ["O", 0.4426, 0.9673, 0.8263], ["Zr", 0.6746, 0.1423, 0.9063], ["O", 0.1652, 0.8835, 0.7245], ["Ga", 0.1042, 0.1572, 0.5833], ["O", 0.3942, 0.8029, 0.7674], ["O", 0.1487, 0.2122, 0.6915], ["Ga", 0.1186, 0.7263, 0.7109], ["O", 0.5249, 0.3527, 0.9628], ["O", 0.3988, 0.1308, 0.6369], ["O", 0.2437, 0.2435, 0.5749], ["O", 0.0988, 0.599, 0.8745], ["O", 0.2632, 0.4051, 0.636], ["Ga", 0.9858, 0.4537, 0.7017], ["O", 0.212, 0.1946, 0.9737], ["O", 0.0216, 0.8398, 0.527], ["O", 0.3601, 0.9254, 0.5603], ["O", 0.4221, 0.8115, 0.8898], ["O", 0.001, 0.6154, 0.7067], ["O", 0.8584, 0.0735, 0.5282], ["O", 0.5464, 0.6785, 0.6315], ["Zr", 0.5607, 0.6925, 0.7726], ["Ga", 0.1738, 0.9956, 0.8786], ["O", 0.795, 0.0284, 0.9442], ["Zr", 0.8602, 0.6553, 0.7476], ["O", 0.672, 0.0792, 0.7317], ["O", 0.8872, 0.4233, 0.5615], ["O", 0.0157, 0.0045, 0.8886], ["Ga", 0.6186, 0.8484, 0.5079], ["O", 0.6084, 0.3137, 0.7157], ["Ga", 0.348, 0.2771, 0.6168], ["O", 0.2562, 0.0653, 0.7627], ["O", 0.8029, 0.6671, 0.6531], ["O", 0.8275, 0.488, 0.7235], ["O", 0.9848, 0.3632, 0.8391], ["O", 0.6572, 0.8833, 0.6779], ["O", 0.1294, 0.6076, 0.9813], ["Ga", 0.1943, 0.7747, 0.6275], ["O", 0.9567, 0.4434, 0.6476], ["O", 0.8021, 0.2976, 0.4763], ["O", 0.7127, 0.2435, 0.5671], ["O", 0.499, 0.6673, 0.9519], ["O", 0.4982, 0.343, 0.6097], ["O", 0.8339, 0.9145, 0.6178], ["O", 0.3967, 0.5711, 0.587], ["Ga", 0.3461, 0.0858, 0.809], ["O", 0.4258, 0.8928, 0.978], ["O", 0.8495, 0.8494, 0.7374], ["O", 0.0274, 0.433, 0.4812], ["O", 0.2599, 0.9903, 0.9278], ["Ga", 0.9381, 0.406, 0.7878], ["O", 0.6749, 0.736, 0.4685], ["O", 0.5107, 0.5093, 0.8945], ["O", 0.2344, 0.2492, 0.4858], ["O", 0.6848, 0.6508, 0.8898], ["O", 0.2845, 0.4412, 0.9586], ["Zr", 0.2301, 0.2535, 0.7389], ["O", 0.5499, 0.917, 0.6028], ["Zr", 0.8198, 0.1715, 0.7467], ["O", 0.1967, 0.8565, 0.8495], ["O", 0.0331, 0.243, 0.5407], ["O", 0.5267, 0.0517, 0.9094], ["Ga", 0.4025, 0.9884, 0.6113], ["O", 0.8119, 0.3102, 0.7795], ["O", 0.9985, 0.141, 0.6223], ["Ga", 0.1695, 0.325, 0.5279], ["Ga", 0.9941, 0.0035, 0.5196], ["Ga", 0.6081, 0.9613, 0.8249], ["Ga", 0.9535, 0.0773, 0.9351], ["O", 0.102, 0.3555, 0.9011], ["Ga", 0.4231, 0.4236, 0.9289], ["Ga", 0.5264, 0.5094, 0.6182], ["O", 0.3872, 0.2391, 0.7999], ["Zr", 0.5216, 0.1343, 0.6941], ["Zr", 0.3559, 0.7941, 0.829], ["O", 0.896, 0.0683, 0.7901], ["O", 0.0319, 0.7523, 0.7636], ["Ga", 0.9617, 0.6177, 0.9067], ["O", 0.2546, 0.639, 0.7194], ["O", 0.644, 0.1263, 0.6447], ["O", 0.6625, 0.5392, 0.5785], ["O", 0.8666, 0.6141, 0.5121], ["O", 0.4395, 0.9931, 0.709], ["O", 0.9506, 0.7212, 0.9485], ["Ga", 0.6564, 0.7216, 0.6684], ["O", 0.7379, 0.7943, 0.5419], ["O", 0.3347, 0.8522, 0.6364], ["O", 0.7298, 0.6645, 0.7968], ["O", 0.3964, 0.249, 0.713], ["O", 0.9582, 0.0685, 0.7167], ["Zr", 0.6892, 0.4833, 0.9182], ["O", 0.2072, 0.616, 0.6407], ["O", 0.0589, 0.8029, 0.6565], ["O", 0.619, 0.8758, 0.7765], ["O", 0.2324, 0.7381, 0.5725], ["Zr", 0.872, 0.0134, 0.8468], ["Ga", 0.31, 0.2904, 0.8448], ["Ga", 0.9857, 0.5079, 0.5281], ["O", 0.684, 0.3134, 0.9026], ["Ga", 0.744, 0.378, 0.6951], ["O", 0.952, 0.5692, 0.7933], ["O", 0.2357, 0.4162, 0.8198], ["O", 0.5283, 0.9571, 0.4847], ["Ga", 0.9985, 0.1712, 0.6746], ["O", 0.6361, 0.1384, 0.4492], ["O", 0.0485, 0.0143, 0.9744], ["O", 0.8667, 0.1669, 0.8847]]}, "structure_after_r2scan": {"lattice_angstrom": [[11.361, 0.0, 0.0], [0.0, 11.361, 0.0], [0.0, 0.0, 32.87]], "sites_fractional": [["Ge", 0.9859, 0.9661, 0.4301], ["Ge", 0.2738, 0.2812, 0.4337], ["Ge", 0.0318, 0.511, 0.4305], ["Ge", 0.2253, 0.732, 0.4309], ["Ge", 0.534, 0.0209, 0.4325], ["Ge", 0.7351, 0.2385, 0.4305], ["Ge", 0.4929, 0.4793, 0.4333], ["Ge", 0.7633, 0.7747, 0.4263], ["Ge", 0.1376, 0.3778, 0.3864], ["Ge", 0.3747, 0.1233, 0.3949], ["Ge", 0.1223, 0.8655, 0.3853], ["Ge", 0.3833, 0.6293, 0.3935], ["Ge", 0.6246, 0.3727, 0.3876], ["Ge", 0.8838, 0.1266, 0.3924], ["Ge", 0.6311, 0.8867, 0.3842], ["Ge", 0.8747, 0.6175, 0.3924], ["Ge", 0.0037, 0.2516, 0.3466], ["Ge", 0.2513, 0.0015, 0.3473], ["Ge", 0.9934, 0.7421, 0.3449], ["Ge", 0.2594, 0.5082, 0.3456], ["Ge", 0.4959, 0.2454, 0.3466], ["Ge", 0.7595, 0.0101, 0.3443], ["Ge", 0.5015, 0.7529, 0.3464], ["Ge", 0.7498, 0.4998, 0.3461], ["Ge", 0.125, 0.125, 0.3024], ["Ge", 0.375, 0.375, 0.3024], ["Ge", 0.125, 0.625, 0.3024], ["Ge", 0.375, 0.875, 0.3024], ["Ge", 0.625, 0.125, 0.3024], ["Ge", 0.875, 0.375, 0.3024], ["Ge", 0.625, 0.625, 0.3024], ["Ge", 0.875, 0.875, 0.3024], ["Ge", 0.0, 0.0, 0.2592], ["Ge", 0.25, 0.25, 0.2592], ["Ge", 0.0, 0.5, 0.2592], ["Ge", 0.25, 0.75, 0.2592], ["Ge", 0.5, 0.0, 0.2592], ["Ge", 0.75, 0.25, 0.2592], ["Ge", 0.5, 0.5, 0.2592], ["Ge", 0.75, 0.75, 0.2592], ["Ge", 0.125, 0.375, 0.216], ["Ge", 0.375, 0.125, 0.216], ["Ge", 0.125, 0.875, 0.216], ["Ge", 0.375, 0.625, 0.216], ["Ge", 0.625, 0.375, 0.216], ["Ge", 0.875, 0.125, 0.216], ["Ge", 0.625, 0.875, 0.216], ["Ge", 0.875, 0.625, 0.216], ["Ge", 0.0, 0.25, 0.1728], ["Ge", 0.25, 0.0, 0.1728], ["Ge", 0.0, 0.75, 0.1728], ["Ge", 0.25, 0.5, 0.1728], ["Ge", 0.5, 0.25, 0.1728], ["Ge", 0.75, 0.0, 0.1728], ["Ge", 0.5, 0.75, 0.1728], ["Ge", 0.75, 0.5, 0.1728], ["Ge", 0.125, 0.125, 0.1296], ["Ge", 0.375, 0.375, 0.1296], ["Ge", 0.125, 0.625, 0.1296], ["Ge", 0.375, 0.875, 0.1296], ["Ge", 0.625, 0.125, 0.1296], ["Ge", 0.875, 0.375, 0.1296], ["Ge", 0.625, 0.625, 0.1296], ["Ge", 0.875, 0.875, 0.1296], ["Ge", 0.0026, 0.9933, 0.0831], ["Ge", 0.2537, 0.2431, 0.0847], ["Ge", 0.9977, 0.5006, 0.0876], ["Ge", 0.2508, 0.7511, 0.0823], ["Ge", 0.4932, 0.0048, 0.0841], ["Ge", 0.754, 0.2441, 0.0899], ["Ge", 0.497, 0.5016, 0.0872], ["Ge", 0.7478, 0.7568, 0.0858], ["Ge", 0.113, 0.364, 0.0453], ["Ge", 0.3512, 0.1042, 0.0358], ["Ge", 0.1196, 0.8676, 0.0335], ["Ge", 0.3785, 0.6206, 0.0389], ["Ge", 0.6197, 0.3623, 0.052], ["Ge", 0.8677, 0.1203, 0.0428], ["Ge", 0.6182, 0.8754, 0.0405], ["Ge", 0.8721, 0.6275, 0.0458], ["Ge", 0.9558, 0.2743, 0.0015], ["Ge", 0.1655, 0.016, 0.9783], ["Ge", 0.0076, 0.7059, 0.9937], ["Ge", 0.2203, 0.5049, 0.0056], ["Ge", 0.5054, 0.2359, 0.0079], ["Ge", 0.7162, 0.0304, 0.9983], ["Ge", 0.4859, 0.7662, 0.9946], ["Ge", 0.7517, 0.4814, 0.014], ["O", 0.6314, 0.6857, 0.719], ["Ga", 0.1761, 0.2858, 0.9344], ["O", 0.4186, 0.5089, 0.6676], ["Ga", 0.2704, 0.6142, 0.7516], ["Ga", 0.4989, 0.675, 0.8981], ["O", 0.6772, 0.4094, 0.6385], ["O", 0.1223, 0.6264, 0.4502], ["O", 0.6764, 0.5285, 0.9701], ["Ga", 0.6563, 0.9238, 0.7279], ["O", 0.2283, 0.4639, 0.7217], ["Ga", 0.2777, 0.9274, 0.7341], ["O", 0.6139, 0.1433, 0.9801], ["Zr", 0.8181, 0.2435, 0.5315], ["Ga", 0.6448, 0.9765, 0.6277], ["Ga", 0.9081, 0.3074, 0.8916], ["O", 0.427, 0.5508, 0.7526], ["O", 0.8265, 0.2623, 0.6935], ["O", 0.9456, 0.8848, 0.8161], ["O", 0.9498, 0.2309, 0.9478], ["O", 0.1152, 0.4773, 0.5434], ["Ga", 0.4386, 0.4226, 0.7153], ["Ga", 0.8693, 0.7509, 0.5363], ["O", 0.5051, 0.7361, 0.5304], ["Zr", 0.4061, 0.7666, 0.5801], ["O", 0.8441, 0.4586, 0.9034], ["O", 0.8879, 0.6988, 0.8618], ["O", 0.3111, 0.2942, 0.8994], ["Zr", 0.1866, 0.8872, 0.5237], ["Ga", 0.6096, 0.2723, 0.6128], ["O", 0.8627, 0.3943, 0.991], ["Zr", 0.9618, 0.9391, 0.7557], ["Ga", 0.8684, 0.7896, 0.6281], ["O", 0.8954, 0.6759, 0.5865], ["O", 0.8686, 0.8728, 0.4496], ["O", 0.2096, 0.0994, 0.8517], ["O", 0.6541, 0.0752, 0.8471], ["O", 0.5646, 0.5139, 0.4798], ["Zr", 0.8082, 0.5181, 0.6086], ["Ga", 0.2094, 0.5296, 0.585], ["Zr", 0.0236, 0.7119, 0.8194], ["Ga", 0.0873, 0.4203, 0.8464], ["O", 0.2568, 0.8121, 0.4755], ["O", 0.0932, 0.0194, 0.5582], ["Ga", 0.7351, 0.7081, 0.8453], ["O", 0.0089, 0.3865, 0.7451], ["Ga", 0.2531, 0.536, 0.6681], ["O", 0.1989, 0.6482, 0.8009], ["O", 0.4719, 0.6842, 0.8291], ["Zr", 0.6462, 0.6127, 0.5187], ["O", 0.0632, 0.0004, 0.4759], ["O", 0.7047, 0.8668, 0.849], ["O", 0.3785, 0.3866, 0.4509], ["Ga", 0.3864, 0.9145, 0.9269], ["O", 0.4083, 0.9371, 0.8287], ["Zr", 0.6342, 0.1278, 0.9088], ["O", 0.1215, 0.8982, 0.7207], ["Ga", 0.077, 0.1653, 0.5815], ["O", 0.35, 0.789, 0.764], ["O", 0.1096, 0.2258, 0.6983], ["Ga", 0.0765, 0.7475, 0.7013], ["O", 0.4861, 0.3414, 0.9693], ["O", 0.3569, 0.141, 0.6352], ["O", 0.2167, 0.2461, 0.5683], ["O", 0.0681, 0.5712, 0.865], ["O", 0.2302, 0.4124, 0.6277], ["Ga", 0.9527, 0.4673, 0.6994], ["O", 0.1839, 0.1731, 0.972], ["O", 0.9972, 0.8379, 0.5283], ["O", 0.3298, 0.9414, 0.5548], ["O", 0.3749, 0.7823, 0.8915], ["O", 0.9664, 0.6283, 0.7015], ["O", 0.8293, 0.0718, 0.5227], ["O", 0.5116, 0.6875, 0.6258], ["Zr", 0.5305, 0.6978, 0.7706], ["Ga", 0.1381, 0.9747, 0.8786], ["O", 0.7639, 0.0221, 0.9446], ["Zr", 0.8215, 0.6661, 0.7418], ["O", 0.6299, 0.0869, 0.7296], ["O", 0.8581, 0.4245, 0.5588], ["O", 0.9803, 0.0004, 0.8862], ["Ga", 0.6013, 0.8526, 0.504], ["O", 0.5708, 0.3251, 0.7095], ["Ga", 0.3174, 0.2851, 0.6102], ["O", 0.2285, 0.0552, 0.7659], ["O", 0.7665, 0.6742, 0.6503], ["O", 0.7931, 0.4964, 0.7201], ["O", 0.942, 0.3552, 0.8344], ["O", 0.6129, 0.8879, 0.676], ["O", 0.1269, 0.6096, 0.983], ["Ga", 0.157, 0.7815, 0.6173], ["O", 0.9227, 0.4477, 0.646], ["O", 0.7774, 0.3033, 0.4769], ["O", 0.6862, 0.2352, 0.5684], ["O", 0.5495, 0.736, 0.9473], ["O", 0.4677, 0.3501, 0.6045], ["O", 0.7929, 0.9266, 0.6183], ["O", 0.3658, 0.58, 0.5799], ["Ga", 0.3219, 0.0638, 0.8101], ["O", 0.3816, 0.8754, 0.9808], ["O", 0.8079, 0.8592, 0.735], ["O", 0.0063, 0.4277, 0.4759], ["O", 0.2241, 0.9664, 0.9274], ["Ga", 0.89, 0.4149, 0.7856], ["O", 0.66, 0.739, 0.4656], ["O", 0.4736, 0.514, 0.9069], ["O", 0.2084, 0.2446, 0.48], ["O", 0.6519, 0.6227, 0.8817], ["O", 0.2459, 0.4248, 0.9579], ["Zr", 0.1848, 0.2984, 0.7426], ["O", 0.5113, 0.9276, 0.6003], ["Zr", 0.78, 0.1728, 0.7459], ["O", 0.1564, 0.837, 0.8481], ["O", 0.0033, 0.2431, 0.5375], ["O", 0.4937, 0.0259, 0.9112], ["Ga", 0.3627, 0.9985, 0.6076], ["O", 0.7666, 0.318, 0.7751], ["O", 0.9776, 0.1608, 0.6229], ["Ga", 0.138, 0.3228, 0.5202], ["Ga", 0.9651, 0.9996, 0.5219], ["Ga", 0.5723, 0.9483, 0.8269], ["Ga", 0.9205, 0.0725, 0.9338], ["O", 0.0755, 0.3306, 0.8943], ["Ga", 0.3901, 0.4014, 0.932], ["Ga", 0.4927, 0.5189, 0.6115], ["O", 0.402, 0.2008, 0.8146], ["Zr", 0.4738, 0.1473, 0.6939], ["Zr", 0.3173, 0.774, 0.8299], ["O", 0.8571, 0.0706, 0.7904], ["O", 0.995, 0.7584, 0.7584], ["Ga", 0.9408, 0.5956, 0.9025], ["O", 0.2254, 0.6786, 0.7023], ["O", 0.5986, 0.1343, 0.645], ["O", 0.634, 0.5427, 0.5754], ["O", 0.8406, 0.6113, 0.5079], ["O", 0.3985, 0.0022, 0.7076], ["O", 0.941, 0.6958, 0.9452], ["Ga", 0.6182, 0.7272, 0.6644], ["O", 0.7165, 0.7977, 0.5391], ["O", 0.2942, 0.861, 0.6299], ["O", 0.6993, 0.6675, 0.7925], ["O", 0.3572, 0.2737, 0.7183], ["O", 0.9203, 0.0747, 0.7168], ["Zr", 0.6597, 0.4681, 0.916], ["O", 0.1642, 0.621, 0.6291], ["O", 0.0237, 0.8121, 0.6484], ["O", 0.578, 0.8797, 0.7744], ["O", 0.2085, 0.7495, 0.5638], ["Zr", 0.8352, 0.0056, 0.8462], ["Ga", 0.2861, 0.2544, 0.8469], ["Ga", 0.9545, 0.4997, 0.522], ["O", 0.6295, 0.3001, 0.9033], ["Ga", 0.7133, 0.3817, 0.6922], ["O", 0.9118, 0.5769, 0.7892], ["O", 0.1923, 0.3467, 0.8116], ["O", 0.5097, 0.9597, 0.4812], ["Ga", 0.968, 0.1788, 0.6759], ["O", 0.6299, 0.1352, 0.4476], ["O", 0.0107, 0.9985, 0.9714], ["O", 0.8289, 0.1621, 0.8856]]}, "definitions": "The barrier for holes is the channel's valence edge less the insulator's, and that for electrons is the insulator's conduction edge less the channel's. By our own rule, the glass's valence edge passes over one filled level for every 20 anions, which in oxides usually puts it 0.2 to 0.7 eV under the highest, and with nitrogen can put it further. Its conduction edge passes over up to as many empty levels that are spread over fewer than ten atoms.", "run_times": ["r²SCAN and HSE06 on the channel's crystal in our DFT code (8 atoms): 44 s on 16 vCPUs (Intel Xeon).", "melt, quench and vibrations of the glass with PET-MAD, 6 runs (114 atoms): 2,698 to 2,878 s each on 4 vCPUs (AMD EPYC).", "r²SCAN relaxation of the glass in our DFT code, 6 runs (114 atoms): 90 to 799 s each on 16 vCPUs (AMD EPYC, Intel Xeon).", "levels of the glass in our DFT code, once with HSE06 and twice with dielectric-dependent PBE0, 6 runs (114 atoms): 331 to 737 s each on 16 vCPUs (AMD EPYC, Intel Xeon).", "melt and quench of the insulator on the channel with PET-MAD, 10 runs (247 atoms): 568 to 1,208 s each on 16 vCPUs (AMD EPYC, Intel Xeon).", "r²SCAN relaxation of the stack in our DFT code, 10 runs (247 atoms): 283 to 828 s each on 16 vCPUs (Intel Xeon)."]}